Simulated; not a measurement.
{"formula": "Ti5MoFe4", "space_group": "P4/mmm", "property": "electric field gradients and quadrupole couplings", "method": {"name": "r²SCAN", "program": "dft", "known_error": "In our tests on 74 crystals, 83 quadrupole couplings of various elements lay typically 10% from the measured ones, and within 25% four times in five, though small ones can be far off."}, "notes": ["The gradients are for atoms at rest. Vzz is the tensor's principal value of largest size. A coupling is the size of eQVzz/h, for the isotope's tabulated quadrupole moment Q (Stone, IAEA, INDC(NDS)-0833, 2021). A site's number counts its element's sites in the structure's order.", "The remaining notes are on the crystal's structure and ground state.", "r²SCAN puts the magnetic metals Cr, Fe and Co too low in energy beside many of their compounds, so one that has been made can seem unstable, most of all where that element is among its competing phases."], "caution": "Some of these results are doubtful; see the notes after them.", "structure": {"cell": {"a": 2.969, "c": 15.11}, "sites": [["Ti", "1a", 0, 0, 0], ["Ti", "2g", 0, 0, 0.194], ["Ti", "2g", 0, 0, 0.3881], ["Mo", "1d", 0.5, 0.5, 0.5], ["Fe", "2h", 0.5, 0.5, 0.0965], ["Fe", "2h", 0.5, 0.5, 0.2897]], "relaxed_in": "r²SCAN", "starting_structure": "a calculated one from the Alexandria database"}, "values": {"sites": {"Ti1": {"Vzz_1e21_V_per_m2": 0.05, "asymmetry": 0.0, "Vzz_axis": "along c", "isotope": "49Ti", "quadrupole_coupling_size_MHz": 0.274, "highest_NQR_line_MHz": 0.059}, "Ti2": {"Vzz_1e21_V_per_m2": 0.18, "asymmetry": 0.0, "Vzz_axis": "along c", "isotope": "49Ti", "quadrupole_coupling_size_MHz": 1.07, "highest_NQR_line_MHz": 0.229}, "Ti3": {"Vzz_1e21_V_per_m2": 0.64, "asymmetry": 0.0, "Vzz_axis": "along c", "isotope": "49Ti", "quadrupole_coupling_size_MHz": 3.81, "highest_NQR_line_MHz": 0.816}, "Mo": {"Vzz_1e21_V_per_m2": 2.36, "asymmetry": 0.0, "isotope": "95Mo", "quadrupole_coupling_size_MHz": 1.25, "highest_NQR_line_MHz": 0.376}, "Fe1": {"Vzz_1e21_V_per_m2": -1.01, "asymmetry": 0.0}, "Fe2": {"Vzz_1e21_V_per_m2": -1.41, "asymmetry": 0.0}}}, "ground_state": {"method": "r²SCAN", "program": "dft", "energy_above_hull_meV_per_atom": 45, "magnetic_order": "none"}, "notes_on_the_results": {"notes": ["At Ti1, a coarser mesh of k-points changes the gradient by 38%.", "At Ti2, a coarser mesh of k-points changes the gradient by 8%.", "At Ti3, a coarser mesh of k-points changes the gradient by 5%.", "At Mo, Fe1 and Fe2, a coarser mesh of k-points may change the gradient by up to a quarter, or by 0.04 × 10²¹ V/m² where it is small."]}, "run_times": {"this_property": ["r²SCAN single point with electric field gradients (10 atoms, 3,136 k-points): 28 s on 16 vCPUs (AMD EPYC).", "r²SCAN single point with electric field gradients (10 atoms, 1,350 k-points): 43 s on 4 vCPUs (AMD EPYC).", "Together these used 10 vCPU-minutes."]}}